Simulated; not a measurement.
{"formula": "Li3BO3", "space_group": "P2_1/c", "property": "point defect", "of": {"defect": "Li vacancy", "site": ["Li", "4e", 0.2239, 0.0231, 0.8879]}, "method": {"name": "HSE06 supercell at one k-point, with the atoms held where r²SCAN left them after a search in PBEsol, and corrected for its size", "program": "VASP 6.6.1, with our DFT code for the band gap and the permittivities, and pydefect 0.10.1 for the correction", "known_error": "This sort of defect wasn't checked systematically, but donors' levels deeper than 0.1 eV were 0.3 eV from measured ones on average, and anion vacancies' 0.5 eV; it binds localised holes less deeply than our study in r²SCAN, by up to 2 eV in the widest gaps."}, "notes": ["The remaining notes are on the crystal's structure and ground state.", "The gap in r²SCAN is typically 20 to 30% too narrow, by our tests."], "caution": "Some of these results are doubtful; see the notes after them.", "structure": {"cell": {"a": 3.24, "b": 9.143, "c": 8.272, "beta": 101}, "sites": [["Li", "4e", 0.0087, 0.2324, 0.4826], ["Li", "4e", 0.2239, 0.0231, 0.8879], ["Li", "4e", 0.4076, 0.5729, 0.8671], ["B", "4e", 0.302, 0.1861, 0.2458], ["O", "4e", 0.1363, 0.1736, 0.7215], ["O", "4e", 0.2725, 0.0935, 0.1118], ["O", "4e", 0.4728, 0.1375, 0.4015]], "relaxed_in": "r²SCAN", "starting_structure": "a measured one from the Crystallography Open Database"}, "values": {"host_band_gap_eV": 7.27, "stable_charges": [0, -1], "further_charges_may_be_stable": true, "transition_levels": [{"charges": "0/-1", "above_valence_band_eV": 0.69, "below_conduction_band_eV": 6.58}]}, "ground_state": {"method": "r²SCAN", "program": "our DFT code", "energy_above_hull_meV_per_atom": 0, "magnetic_order": "none"}, "notes_on_the_results": {"notes": ["Charges from +1 to −1 were calculated, in a supercell of 112 atoms whose images lie 9.5 Å apart. There, at one mean-value k-point, away from Γ, VASP relaxed eleven defect structures with PBEsol, and then, with r²SCAN, the best at each charge that the defect held. A relaxation stops, often at its first step in the second functional, once it is predicted to gain under 4 meV more in the first or 8 meV in the second, and that gain is counted. One that runs out of steps may have up to 50 meV left. The size correction (after Kumagai and Oba) uses a static permittivity of 5.3 to 8.5 by axis. Of three sites it is on the one that is lowest at a charge of −1, by 0.05 and 0.07 eV in PBEsol. Its other charges were started only there, and on another site its levels may differ.", "VASP then ran HSE06 on two of the defect's structures and on the perfect cell, with the atoms held. Those are the states that were stable in r²SCAN or might become so, and the hybrid hasn't tested any other charge. The valence-band top is the perfect cell's highest level, moved by r²SCAN's step from its k-point to the true top, and the gap of 7.3 eV is HSE06's by our DFT code.", "As the Fermi level rises through the gap, the defect's charge goes from 0 to −1. (0/−1) lies 0.69 eV above the valence-band top and 6.58 eV below the conduction-band bottom. No positive state was found to be stable in the gap (but no starting structure put a second hole into the first one's distortion).", "Counting from the valence-band top, the study from r²SCAN's energies, in the same gap, has (0/−1) at 1.75 eV. That study's energy at a charge of 0 isn't plain r²SCAN's, whose self-interaction tends to spread a carrier. The trapped hole's energy is taken from its orbital, as calculated in the same structure without that carrier.", "At a charge of −1, its 4 nearest O (at first 1.94 Å away) move about 0.15 Å outwards. At a charge of 0, with one unpaired electron and 83% of the atoms' spin on two O, its 4 nearest O (at first 1.94 Å away) move about 0.15 Å outwards.", "With self-interaction taken out, the study in r²SCAN traps a hole 1.75 eV from the valence-band top, at a charge of 0. Methods can differ by half an eV or more on such a carrier, even on one structure.", "HSE06 often makes so wide a gap too narrow, by a few tenths of an eV or, in the widest, by over 2 eV, so levels may lie further from one edge or both than is given, and one just inside the true gap may be missed."]}, "run_times": {"this_property": ["Our DFT code, r²SCAN single point (28 atoms, 48 k-points): 10 s on 4 vCPUs (AMD EPYC).", "Our DFT code, HSE06 single point (28 atoms, 20 k-points): 38 s on 16 vCPUs (AMD EPYC).", "Our DFT code, r²SCAN single point with band energies (28 atoms, 108 k-points, bands at 4 k-points): 7 s on 16 vCPUs (AMD EPYC).", "Our DFT code, r²SCAN DFPT Γ-point phonons, permittivity and Born charges with their ground state (28 atoms, 48 k-points, further k-points of its own for the field's response): 37 s on 16 vCPUs (AMD EPYC).", "pydefect, finite-size charge corrections, 21 runs: 2 to 4 s each on 4 vCPUs, summing to 49 s.", "Its runs, timed or not, include those on the perfect crystal, and the semilocal search for the defect's structures."]}}